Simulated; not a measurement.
{"formula": "C22H24CoN4O8", "space_group": "P-1", "property": "effective masses", "method": {"name": "r²SCAN+rVV10 without spin–orbit coupling or phonons, as the bare bands' conductivity masses, averaged over each edge's carriers at 300 K", "program": "The DFT code and BoltzTraP2 26.3.1", "known_error": "We have no test on magnets or on bands as narrow as its electrons' and holes', whose masses depend strongly on the functional, and whose real carriers often hop as small polarons."}, "notes": ["A carrier's mass is the harmonic mean over directions.", "The distance to the next band is the least at one k-point, among the states within 0.1 eV of the edge.", "A density-of-states mass is that of one band with both spins which would hold as many carriers.", "The moments are held in their order, which a real crystal may have lost at 300 K. Another order, even of nearly the same energy, can halve or double a heavy mass.", "Values are capped at 50 mₑ. A heavier mass is only rough, and the interpolation's noise can make it far too light.", "Coordinates of k are in the reciprocal axes of the conventional cell.", "The remaining notes are on the crystal's structure and ground state.", "Without a U, the gap in r²SCAN+rVV10 of a compound with moments on an open d shell can be several times too narrow.", "r²SCAN+rVV10 can choose the wrong magnetic order, or give one to a crystal that really has none."], "caution": "Some of these results are doubtful; see the notes after them.", "values": {"electron_mass_mₑ": 12, "electron_masses_by_direction_mₑ": {"along [1−1−1]": 4.5, "at 13° from a": "over 50", "at 7° from [01−1]": "over 50"}, "electron_density_of_states_mass_mₑ": 7.4, "effective_density_of_conduction_states_at_300_K_per_cm3": 5.1e+20, "conduction_bottom_at": "zone-boundary point k = (0, 0, 0.5)", "distance_to_the_next_conduction_band_of_its_spin_eV": 0.73, "distance_to_the_conduction_bottom_of_the_other_spin_eV": 0.78, "hole_mass_mₑ": "over 50", "hole_masses_by_direction_mₑ": {"at 6° from a": 37, "at 13° from [011]": "over 50", "at 10° from [01−1]": "over 50"}, "hole_density_of_states_mass_mₑ": 14, "effective_density_of_valence_states_at_300_K_per_cm3": 1.3e+21, "valence_top_at": "Γ", "distance_to_the_next_valence_band_of_its_spin_eV": 0.01, "distance_to_the_valence_top_of_the_other_spin_eV": 0.47}, "structure": {"cell": {"a": 7.286, "b": 8.823, "c": 9.205, "alpha": 79.23, "beta": 80.43, "gamma": 70.46}, "sites": [["N", "2i", 0.1507, 0.9506, 0.7898], ["N", "2i", 0.297, 0.7894, 0.6162], ["H", "2i", 0.047, 0.295, 0.7031], ["H", "2i", 0.0469, 0.5987, 0.0448], ["H", "2i", 0.1117, 0.4098, 0.4385], ["H", "2i", 0.2354, 0.6935, 0.8427], ["H", "2i", 0.2322, 0.4396, 0.0492], ["H", "2i", 0.2134, 0.7066, 0.1069], ["H", "2i", 0.2666, 0.2338, 0.2477], ["H", "2i", 0.2785, 0.7262, 0.3476], ["H", "2i", 0.3712, 0.7953, 0.0666], ["H", "2i", 0.3684, 0.9343, 0.31], ["H", "2i", 0.3876, 0.0575, 0.9089], ["H", "2i", 0.4563, 0.4728, 0.2464], ["Co", "1a", 0, 0, 0], ["C", "2i", 0.115, 0.2164, 0.6188], ["C", "2i", 0.1516, 0.2795, 0.4712], ["C", "2i", 0.1682, 0.0477, 0.6541], ["C", "2i", 0.2287, 0.8001, 0.7616], ["C", "2i", 0.2414, 0.1789, 0.3615], ["C", "2i", 0.2589, 0.9478, 0.5428], ["C", "2i", 0.3003, 0.1681, 0.9588], ["C", "2i", 0.2982, 0.011, 0.3952], ["C", "2i", 0.3778, 0.6287, 0.4136], ["C", "2i", 0.3987, 0.6431, 0.5574], ["C", "2i", 0.4791, 0.4856, 0.3562], ["O", "2i", 0.1208, 0.1868, 0.9961], ["O", "2i", 0.156, 0.5333, 0.1006], ["O", "2i", 0.2299, 0.8141, 0.1001], ["O", "2i", 0.386, 0.2648, 0.9744]], "relaxed_in": "r²SCAN+rVV10", "starting_structure": "a measured one from the Crystallography Open Database"}, "ground_state": {"method": "r²SCAN+rVV10", "program": "dft", "energy_above_hull_meV_per_atom": 158, "magnetic_order": "ferromagnetic", "kind_of_order_is_decided_in_this_method": false}, "notes_on_the_results": {"notes": ["Electrons, whose edge lies at the zone-boundary point k = (0, 0, 0.5): 4.46 mₑ along [1−1−1], 56 at 13° from a and 410 at 7° from [01−1], with a harmonic mean of 12.3. Their density-of-states mass, that of one band with both spins which would hold as many carriers as all their valleys do, is 7.43 mₑ. At the edge's own wavevector, the next band of its spin lies 0.89 eV higher. Among the states within 0.1 eV of the edge, that vertical distance falls to about 0.73 eV. The other spin's edge lies about 0.78 eV higher.", "The valence band comes within 0.02 eV of its top at the zone-boundary point k = (0, 0, 0.5) too.", "Holes, whose edge lies at Γ: 37.3 mₑ at 6° from a, 100 at 13° from [011] and 1900 at 10° from [01−1], with a harmonic mean of 81. Their band comes within 0.02 eV of that edge at the zone-boundary point k = (0, 0, 0.5), where the gap counts as direct. Their density-of-states mass, that of one band with both spins which would hold as many carriers as all their valleys do, is 13.7 mₑ. At the edge's own wavevector, the next band of its spin lies 0.05 eV lower. Among the states within 0.1 eV of the edge, that vertical distance falls to about 0.01 eV. The other spin's edge lies about 0.47 eV lower.", "HSE06 puts a band edge in another valley, so the masses may differ from these.", "The gap of these bands, 1.82 eV, is well under HSE06's, 3.96, but HSE06 can overstate the gaps of such compounds, so either may be the nearer.", "The remaining notes are on the crystal's structure and ground state.", "Its volume ends 6% smaller than in the measured structure from which it began. The calculation leaves out thermal and zero-point expansion.", "The magnetic order is undecided, since the lowest states are too close to rank with confidence. The spins lie 7.3 Å or more apart and hardly couple, so they would be paramagnetic at all but the lowest temperatures."]}, "run_times": {"this_property": ["r²SCAN+rVV10 single point with band energies, 4 runs (59 atoms, 90 k-points, spin-polarised): from 81 s (bands at 52 k-points) to 2.3 min (bands at 320 k-points) on 16 vCPUs (AMD EPYC), summing to 8.0 min.", "BoltzTraP2, band interpolation and Boltzmann transport (59 atoms, 4 bands, 315 irreducible k-points): 2 s on 4 vCPUs (Intel Xeon).", "Together these used 2.1 vCPU-hours."]}}